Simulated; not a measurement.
{"formula": "TlAuVCl6", "space_group": "P1", "property": "orbital make-up of the electronic states", "method": {"name": "r²SCAN+U+rVV10 (U = 1 eV on V), with Löwdin's projections of the states", "program": "our DFT code", "known_error": "In our tests on eleven compounds of Cr to Ni, VASP's U, which acts on other orbitals than our DFT code's, gave the d states 1 to 9 points more of the valence edge, in one made the lowest empty state another band's, and moved the d states' centre up by up to 0.4 eV and the anion's p down by up to 0.6 in the five where those were compared, while another choice of orbitals often changes a share by 10 to 60% of itself."}, "notes": ["Our DFT code projects the states on free atoms' orbitals, made orthogonal by Löwdin's method, and our own script averages over energy, so counts and shares are approximate.", "A shell's centre is the mean energy of the middle 80% of its filled states, over all its element's atoms, and its marks are the means around their 10% and 90% points. Its count includes its share of the bonds, so a formally empty shell has one too.", "Energies are from the valence-band top, and states are counted down to −12 eV, or −17 for Tl 6s, Tl 6p, V 3d and Cl 3p. A shell may have gaps between its marks, so its centre is a mean and needn't be a level. Weight in a distant band can pull a mark far out, and the centre too.", "The U lowers the filled states of the shell that it acts on and raises the empty ones, so these figures depend on its size.", "The shares of the highest filled and the lowest empty state are means over any states that are degenerate with them. Those within 0.3 eV can differ, since a flatter band nearby can outweigh that state.", "The rest of the states lies in shells that aren't named, such as most elements' outer s, or in no orbital, as between the atoms. Most metals' empty p shells aren't projected on, so their neighbours' counts and shares take in part of that weight.", "These states are calculated without spin–orbit coupling, which would split Au 5d and Tl 6p.", "The remaining notes are on the crystal's structure and ground state.", "In our tests on five chlorides and bromides, the gap in r²SCAN with a U was up to 1.5 eV too narrow.", "r²SCAN+U+rVV10 can choose the wrong magnetic order, or give one to a crystal that really has none.", "A U can give moments to a compound with one d electron that really has none, as it does the metal SrVO₃, and VO₂, whose ions really pair."], "caution": "The crystal's structure or ground state is in some doubt; see the notes after the results.", "structure": {"cell": {"a": 6.495, "b": 6.685, "c": 6.775, "alpha": 122.1, "beta": 99.35, "gamma": 97.19}, "sites": [["Tl", "1a", 0, 0, 0], ["Au", "1a", 0.0928, 0.277, 0.7688], ["V", "1a", 0.655, 0.5592, 0.2996], ["Cl", "1a", 0.306, 0.6216, 0.1235], ["Cl", "1a", 0.4883, 0.1929, 0.2044], ["Cl", "1a", 0.5533, 0.773, 0.6363], ["Cl", "1a", 0.7001, 0.4263, -0.0642], ["Cl", "1a", 0.8622, 0.9644, 0.4019], ["Cl", "1a", 0.9742, 0.5369, 0.4722]], "relaxed_in": "r²SCAN+U+rVV10 (U = 1 eV on V)", "starting_structure": "a calculated one from the Alexandria database"}, "values": {"filled_shells": {"Tl 6s": {"electrons_per_atom": 1.9, "centre_eV": -3.45, "lower_mark_eV": -5.2, "upper_mark_eV": -0.5}, "Tl 6p": {"electrons_per_atom": 0.8, "centre_eV": null, "lower_mark_eV": null, "upper_mark_eV": -1.1}, "Au 5d": {"electrons_per_atom": 9.6, "centre_eV": -2.13, "lower_mark_eV": -4.4, "upper_mark_eV": -0.7}, "V 3d": {"electrons_per_atom": 3.4, "centre_eV": -2.86, "lower_mark_eV": null, "upper_mark_eV": -0.5}, "Cl 3p": {"electrons_per_atom": 5.4, "centre_eV": -2.67, "lower_mark_eV": -4.6, "upper_mark_eV": -0.9}}, "shares_within_0.3_eV_of_the_valence_band_top_percent": {"Cl 3p": 45, "Au 5d": 18, "V 3d": 17, "Tl 6s": 11, "Tl 6p": 1, "the rest": 7}, "shares_within_0.3_eV_of_the_conduction_band_bottom_percent": {"V 3d": 69, "Cl 3p": 26, "Au 5d": 2, "Tl 6s": 1, "Tl 6p": 1, "the rest": 2}, "shares_of_the_highest_filled_state_percent": {"Cl 3p": 43, "V 3d": 18, "Tl 6s": 16, "Au 5d": 16, "Tl 6p": 1, "the rest": 6}, "shares_of_the_lowest_empty_state_percent": {"V 3d": 73, "Cl 3p": 22, "Tl 6p": 2, "Au 5d": 1, "Tl 6s": 1, "the rest": 2}, "other_spins_edge_below_the_valence_band_top_eV": 0.19, "other_spins_edge_above_the_conduction_band_bottom_eV": 1.01, "top_and_bottom_have_opposite_spins": false}, "ground_state": {"method": "r²SCAN+U+rVV10", "program": "our DFT code", "energy_above_hull_meV_per_atom": 106, "magnetic_order": "ferromagnetic", "kind_of_order_is_decided_in_this_method": false}, "notes_on_the_results": {"notes": ["Part of Tl 6p lies far down, among the s bands, which pull its lower mark down to −15.2 eV, and can pull its centre too, which comes out at −5.11 eV, so neither is given as a value.", "Part of V 3d lies far down, among the s bands, which pull its lower mark down to −6.4 eV, so that isn't given as a value.", "The remaining notes are on the crystal's structure and ground state.", "The crystal's relaxation moved far from the starting structure.", "The magnetic order is undecided, since the lowest states are too close to rank with confidence.", "The gap depends on the order: in r²SCAN+U+rVV10 and on the same k-points, another state, with opposed spins and no net moment, has a gap that is 0.16 eV wider.", "The electrons with a U may settle in several states, and this is the lowest that a search found in this cell."]}, "run_times": {"this_property": ["Our DFT code, r²SCAN+U+rVV10 single point with density of states (9 atoms, 150 k-points, 900-point k-mesh for the density of states, spin-polarised): 2.7 min on 16 vCPUs (Intel Xeon)."]}}